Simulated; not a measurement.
{"formula": "GeO2", "space_group": "Ama2", "property": "dielectric response", "method": {"name": "r²SCAN perturbation theory, at 0 K", "program": "dft", "known_error": "In our tests against measurements, in r²SCAN, electronic permittivities of main-group and closed-shell compounds were typically 4% too high (65 crystals), and static ones under 20 were 4% off (85, mostly measured at room temperature)."}, "notes": ["The indices and the reflectance, at normal incidence, hold well below the gap and above the vibrations, and the polarisability is by Clausius and Mossotti's relation. A single permittivity is a mean over directions, and the single index and the reflectance follow from the mean electronic permittivity. The principal indices are listed lowest first, and the birefringence is their spread.", "Tensors have x along a and y in the plane of a and b, and a Born tensor is that of the atom at its site's listed position, with a row for each direction of the field. An element's sites are numbered in the structure's order.", "The listed frequencies are harmonic, at Γ and transverse, with each degenerate set given once. Stability away from Γ wasn't calculated.", "The static permittivity is for a cell that keeps its shape, so it leaves out any part from a piezoelectric strain.", "The remaining notes are on the crystal's structure and ground state.", "The gap in r²SCAN is typically 20 to 30% too narrow, by our tests."], "values": {"static_permittivity": 4.9, "electronic_permittivity": 2.6, "ionic_permittivity": 2.3, "refractive_index": 1.61, "principal_refractive_indices": [1.606, 1.612, 1.616], "birefringence": 0.01, "reflectance_below_the_gap": 0.055, "electronic_polarisability_Å3_per_formula_unit": 4.05, "static_permittivity_tensor": [[4.98, 0, 0], [0, 5.18, 0], [0, 0, 4.54]], "electronic_permittivity_tensor": [[2.61, 0, 0], [0, 2.6, 0], [0, 0, 2.58]], "born_charges_e": [{"site": "Ge", "mean": 3.36, "tensor": [[3.4, -0.07, -0.53], [-0.03, 3.37, -0.42], [0.52, 0.49, 3.3]]}, {"site": "O1", "mean": -1.68, "tensor": [[-1.22, -0.54, 0], [-0.58, -2.68, 0], [0, 0, -1.13]]}, {"site": "O2", "mean": -1.69, "tensor": [[-2.99, 0, 0], [0, -1.03, 0.04], [0, -0.07, -1.07]]}, {"site": "O3", "mean": -1.67, "tensor": [[-1.3, 0.29, 0.52], [0.29, -1.51, -0.73], [0.51, -0.73, -2.2]]}], "infrared_active_frequencies_cm-1": [48, 102, 142, 202, 206, 217, 274, 277, 285, 288, 295, 311, 316, 405, 520, 535, 551, 561, 585, 839, 842, 864, 872, 946, 952], "permittivity_that_each_adds": [0.05, 0.1, 0.08, 0.06, 0.03, 0.04, 0.07, 0.19, 0.14, 0.22, 0.17, 0.26, 0.02, 0.0, 0.01, 0.05, 0.09, 0.1, 0.04, 0.01, 0.2, 0.18, 0.17, 0.0, 0.0], "other_optical_frequencies_cm-1": [27, 175, 195, 300, 443, 553, 868, 957], "highest_polar_longitudinal_frequency_cm-1": 968}, "measured": ["Measured on GeO2 (P42/mnm): electronic permittivity 4.1 (in the basal plane).", "Measured on GeO2 (P42/mnm): electronic permittivity 4.4 (along c).", "Measured on GeO2 (rutile, P42/mnm): highest zone-centre phonon 870 cm⁻¹ (single crystal, nonpolarized backscattering Raman).", "Measured on GeO2 (rutile-type, P42/mnm): highest zone-centre phonon 873 cm⁻¹ (300 K, micro-Raman spectroscopy).", "Measured on GeO2 (quartz, P3121): refractive index 1.735.", "Measured on GeO2 (amorphous): refractive index 1.607 (at 589 nm).", "Measured on GeO2 (hexagonal, P3121): size of the birefringence 0.04.", "Measured on GeO2 (P42/mnm): static permittivity 14.5 (single crystal, in the basal plane, infrared reflectance).", "Measured on GeO2 (phase not stated): static permittivity 7.44 (in the basal plane, 298 K, infrared)."], "structure": {"cell": {"a": 8.597, "b": 8.957, "c": 5.077}, "sites": [["Ge", "8c", 0.0637, 0.1642, 0], ["O", "4a", 0, 0, 0.1516], ["O", "4b", 0.25, 0.1524, 0.8664], ["O", "8c", 0.0639, 0.3032, 0.2396]], "relaxed_in": "r²SCAN", "starting_structure": "a calculated one from the Alexandria database"}, "ground_state": {"method": "r²SCAN", "program": "dft", "energy_above_hull_meV_per_atom": 80, "magnetic_order": "none"}, "notes_on_the_results": {"notes": ["Of the 2.30 that the ions add to the mean permittivity, 0.26 comes from the vibration at 311 cm⁻¹ (kinetic energy 85% O and 15% Ge), 0.22 from that at 288 cm⁻¹ (66% Ge and 34% O) and 0.20 from that at 842 cm⁻¹ (90% O and 10% Ge). The lowest vibration that adds 0.1 or more is at 277 cm⁻¹ (83% O and 17% Ge), and adds 0.19. The polar vibrations' mean frequency, weighted by what each adds and taken over inverse squares, is 269 cm⁻¹. That leaves out those under 102 cm⁻¹, which together add only 0.05.", "The lowest optical vibration's kinetic energy is 54% Ge and 46% O, and the highest one's 90% O and 10% Ge.", "The remaining notes are on the crystal's structure and ground state.", "The crystal lies 80 meV per atom above another structure of this formula, one from the Materials Project in space group P4_2/mnm."]}, "run_times": {"this_property": ["r²SCAN DFPT Γ-point phonons, permittivity and Born charges with their ground state (12 atoms, 48 k-points, further k-points of its own for the field's response): 18 s on 16 vCPUs (AMD EPYC)."]}}